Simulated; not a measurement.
{"formula": "ZrO2", "space_group": "P2_1/c", "property": "point defect", "of": {"defect": "interstitial Ti"}, "method": {"name": "DD-RSH-CAM supercell at one k-point, with the atoms relaxed from where r²SCAN left them after a search in PBEsol, and corrected for its size, with r²SCAN's changes of energy in a larger supercell of 144 atoms", "program": "Our DFT code for the hybrid's energies, with VASP 6.6.1 for the search and the defect's orbitals, our DFT code for the band gap and the permittivities, and pydefect 0.10.1 for the correction", "known_error": "Only four levels of V to Ni in semiconductors were checked, which were 0.5 eV from measured ones on average and up to 1.2; those tests had no larger supercell and no relaxation in the hybrid. This method failed a later check on impurities of many sorts, though it would have passed without the cases in Ge. It missed 6 of 24 measured levels, and we allowed at most a fifth. With each missed one put at a band edge, it was off by 19% of the gap on average, and a guess of mid-gap by 28%. That leaves out 82 more, which it hadn't settled or hadn't been run for. Of the 17 in hosts other than Ge it missed 3, and was off by 14%, against that guess's 25%. Those checks against measurement, and any on this hybrid's levels in the notes, took its energies from VASP, and weren't repeated with our DFT code's, which are used here."}, "notes": ["Charges from +4 to −2 were calculated, in a supercell of 72 atoms whose images lie 9.6 Å apart. There, at one mean-value k-point, away from Γ, VASP relaxed 36 defect structures with PBEsol, and then, with r²SCAN, the best at each charge that the defect held. A relaxation stops, often at its first step in the second functional, once it is predicted to gain under 4 meV more in the first or 8 meV in the second, and that gain is counted. One that runs out of steps may have up to 50 meV left. The size correction (after Kumagai and Oba) uses a static permittivity of 17 to 23 by axis.", "Where Ti has a partly filled d or f shell, its levels are less sure, since its starting structures and spins come from semilocal functionals, and a hybrid too can misplace such a shell.", "Each charge's spin was chosen at a k-point that splits degenerate levels, and in PBEsol unless another came close there, so a higher one may be the true one. Only its likeliest places were calculated, so a lower one may have been missed. Only the nearest neighbours are listed, so longer bonds may be left out.", "The remaining notes are on the crystal's structure and ground state.", "The gap in r²SCAN is typically 20 to 30% too narrow, by our tests."], "caution": "Some of these results are doubtful; see the notes after them.", "structure": {"cell": {"a": 5.154, "b": 5.225, "c": 5.332, "beta": 99.41}, "sites": [["Zr", "4e", 0.2239, 0.0422, 0.2903], ["O", "4e", 0.0503, 0.7427, 0.5222], ["O", "4e", 0.4313, 0.1674, 0.6551]], "relaxed_in": "r²SCAN", "starting_structure": "a measured one from the Crystallography Open Database"}, "values": {"host_band_gap_eV": 6.3, "stable_charges": null, "transition_levels": [{"charges": "+4/+3", "above_valence_band_eV": 3.16, "below_conduction_band_eV": 3.14}, {"charges": "+3/+2", "above_valence_band_eV": 4.04, "below_conduction_band_eV": 2.26}, {"charges": "+2/+1", "above_valence_band_eV": 4.86, "below_conduction_band_eV": 1.44}, {"charges": "+1/-1", "above_valence_band_eV": null, "below_conduction_band_eV": null}, {"charges": "-1/-2", "above_valence_band_eV": 5.88, "below_conduction_band_eV": 0.42}], "capture_of_a_carrier": {"charge_before": 3, "captures": "hole", "zero_phonon_line_eV": 3.16, "relaxation_energy_eV": 1.41, "mean_phonon_energy_meV": 68, "huang_rhys_factor": 20.8, "classical_barrier_to_nonradiative_capture_eV": 0.55, "emission_peak_if_radiative_eV": 1.75, "emission_width_at_300_K_eV": 0.78}}, "ground_state": {"method": "r²SCAN", "program": "our DFT code", "energy_above_hull_meV_per_atom": 0, "magnetic_order": "none"}, "notes_on_the_results": {"notes": ["VASP then relaxed the perfect cell and seven of the defect's structures in DD-RSH-CAM, on the same lattice. The perfect cell's atoms moved by up to 0.06 Å, which gained 0.16 eV, and the defect's structures were given the same moves beforehand. The valence-band top is the perfect cell's highest level, moved by r²SCAN's step from its k-point to the true top. The gap of 6.30 eV is DD-RSH-CAM's by our DFT code on r²SCAN's structure, plus the 0.14 eV by which relaxing widened it at the cell's k-point. DD-RSH-CAM's share of exact exchange falls from 100% at short range to 21% at long range, which is the inverse of the crystal's electronic permittivity, and is half way between at 0.3 Å. Where a band edge is made of d levels whose shell isn't full, DD-RSH-CAM's gap can be far too wide: by 1 to 3 eV in the monoxides from MnO to NiO (Liu et al., 2020, J. Phys.: Condens. Matter 32, 015502). In our tests it is 0.7 eV too wide in TiO₂, whose shell is empty, and in LiCoO₂, whose cobalt has no moment, it is 6.5 eV where HSE06 gives 4.2. Our DFT code then relaxed each of VASP's DD-RSH-CAM supercells further, with its own PAW files, starting from VASP's spins, and sought no other spin. The hybrid's structures, energies and forces, the potentials for its size corrections and the perfect cell's moves, gain and levels are all our DFT code's. VASP's runs give only the shapes and heights of the defect's orbitals, which decide whether a state counts, and the atoms' shares of the spin.", "At a charge of 0 it was run only without spin, between two states that have spin. So a lower state there may have been missed, and the level that skips it isn't settled.", "With r²SCAN, VASP also relaxed the states that are stable or nearly so in a larger supercell, of 144 atoms whose images lie 12.5 Å apart, and corrected them likewise. That changed their energies by −0.12 eV at +4, −0.02 eV at +3, +0.01 eV at +2, −0.03 eV at +1, −0.07 eV at 0, −0.02 eV at −1 and +0.02 eV at −2. DD-RSH-CAM wasn't run in that cell, and its energies at those charges are given the same changes.", "As the Fermi level rises through the gap, the defect's charge seems to go from +4 to +3, then +2, then +1, then −1, then −2. (+4/+3) lies 3.16 eV above the valence-band top and 3.14 eV below the conduction-band bottom. (+3/+2) lies 4.04 eV above the valence-band top and 2.26 eV below the conduction-band bottom. (+2/+1) lies 4.86 eV above the valence-band top and 1.44 eV below the conduction-band bottom. (+1/−1) isn't settled, and came out 5.47 eV above the valence-band top and 0.83 eV below the conduction-band bottom. It takes more than one electron at once, but there the charge 0 lies 0.03 eV higher, so near that a negative U isn't shown. (−1/−2) lies 5.88 eV above the valence-band top and 0.42 eV below the conduction-band bottom.", "Counting from the valence-band top, the study from r²SCAN's energies, in HSE06's gap of 5.2 eV, has (+4/+3) at 2.50 eV; (+3/+2) at 3.10 eV; (+2/+1) at 3.93 eV; (+1/0) at 4.45 eV; (0/−1) at 4.63 eV; (−1/−2) at 4.96 eV. That puts (+4/+3) 2.70 eV, (+3/+2) 2.11 eV, (+2/+1) 1.27 eV, (+1/0) 0.76 eV, (0/−1) 0.58 eV and (−1/−2) 0.24 eV below HSE06's conduction-band bottom. That study's figures are by VASP.", "At a charge of +4, it has 5 O at 1.80 to 1.94 Å. At a charge of +3, with one unpaired electron and 80% of the atoms' spin on one Ti, it has 5 O at 1.92 to 2.06 Å. At a charge of +2, it has 4 O at 1.92 to 2.00 Å. At a charge of +1, with one unpaired electron and 82% of the atoms' spin on one Ti, it has 4 O at 2.00 to 2.03 Å. At a charge of −1, with one unpaired electron and 75% of the atoms' spin on one Ti and one Zr, it has 5 O at 2.03 to 2.18 Å.", "At a charge of +3 the defect can capture a hole from the valence-band top, which frees 3.16 eV. The atoms then move, by 2.3 amu^½ Å in mass-weighted distance, and give 1.41 eV to phonons, so the emission peaks at 1.75 eV. Of that relaxation, 0.38 eV is the correction for the cell's size, mostly for the ions' polarisation beyond it. The motion and its forces are only those within the cell. By the forces that set off that motion, the phonons' mean energy is 68 meV, and so the Huang–Rhys factor is 21. That makes the band 0.73 eV wide at half its height in the cold, and 0.78 eV at 300 K. The two states' parabolas cross 0.55 eV up, which is the classical barrier to capture without light. Any error in DD-RSH-CAM's gap passes into these energies. Stiff modes rule the phonons' mean energy, so the Huang–Rhys factor is a lower bound. This isn't the light of a transition within Ti's own d or f shells, which wasn't calculated. This hybrid's light wasn't checked against measurement.", "In r²SCAN another spin lay about as low at a charge of 0. The hybrid may not have been run with that spin, so such a charge may be more stable than it seems here.", "The functionals r²SCAN and HSE06 agree that this defect can turn positive (a donor level) or negative (an acceptor level), and that it is stable at a charge of +4, +3, +2, +1, 0, −1 and −2. A level counts here however deep it is, and needn't dope the crystal. The defect has no settled list of charges in DD-RSH-CAM. Of the levels that can be compared, (−1/−2) differs most: r²SCAN, HSE06 and DD-RSH-CAM put it 95%, 98% and 93% of the way up their gaps, and differ by 5% of the gap. Levels that aren't settled in DD-RSH-CAM are left out of this comparison, and the functionals may differ more on those. These results aren't independent: each hybrid starts from r²SCAN's structures and spins and tries no other charge, and r²SCAN takes HSE06's band edges. For r²SCAN this comparison takes VASP's results."]}, "run_times": {"this_property": ["Our DFT code, r²SCAN DFPT permittivity and Born charges with their ground state (12 atoms, 72 k-points, further k-points of its own for the field's response): 9 s on 16 vCPUs (Intel Xeon).", "Our DFT code, RPA@r²SCAN dielectric matrix at one q-point with its ground state (12 atoms, 4 k-points, 1,272 empty bands, 150 eV screening cutoff): 15 s on 16 vCPUs (AMD EPYC).", "Our DFT code, DD-RSH-CAM single point (12 atoms, 40 k-points): 30 s on 16 vCPUs (Intel Xeon).", "Our DFT code, DD-RSH-CAM's screened stand-in single point with band energies (12 atoms, 40 k-points, bands at 5 k-points): 45 s on 16 vCPUs (AMD EPYC).", "Our DFT code, r²SCAN single point (12 atoms, 72 k-points): 8 s on 4 vCPUs (AMD EPYC).", "Our DFT code, HSE06 single point with band energies (12 atoms, 40 k-points, bands at 5 k-points): 29 s on 16 vCPUs (AMD EPYC).", "Our DFT code, r²SCAN single point with band energies (12 atoms, 126 k-points, bands at 4 k-points): 7 s on 4 vCPUs (AMD EPYC).", "Our DFT code, r²SCAN DFPT Γ-point phonons, permittivity and Born charges with their ground state (12 atoms, 72 k-points, further k-points of its own for the field's response): 28 s on 16 vCPUs (Intel Xeon).", "pydefect, finite-size charge corrections, 50 runs: 2 to 4 s each on 4 vCPUs, summing to 2.0 min.", "pydefect, finite-size charge corrections, 5 runs: 3 to 4 s each on 16 vCPUs (AMD EPYC), summing to 17 s.", "Our DFT code, DD-RSH-CAM single point of a supercell, 2 runs (1 k-point): 94 s (73 atoms) and 3.3 min (72 atoms) on 16 vCPUs (Intel Xeon).", "Our DFT code, DD-RSH-CAM further relaxation of a supercell's atoms, 8 runs (1 k-point): from 2.8 min (73 atoms, 4 steps) to 24 min (73 atoms, spin-polarised, 3 steps) on 16 vCPUs (Intel Xeon), summing to 88 min.", "Its runs, timed or not, include those on the perfect crystal, and the semilocal search for the defect's structures."]}}